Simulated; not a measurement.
{"property": "core-level binding energies and their shifts (XPS)", "surface": "β-Si₃N₄(0001) with 6.0 NH₂ and 6.0 NH per nm²", "species": "What this step leaves on the surface.", "step": "First ligand exchange, on β-Si₃N₄(0001) with 6.0 NH₂ and 6.0 NH per nm²: AlCl₃ monomer binds at N–H and loses Cl as HCl", "equation": "N–H* + AlCl₃ → N–AlCl₂* + HCl", "notation": "A star marks what is bound to the surface. AlCl₃ arrives as a monomer. Such compounds can form dimers or chains, and the energies leave out what it takes to part those.", "molecules": ["AlCl₃, aluminium trichloride", "HCl, hydrogen chloride"], "structure_from": "r²SCAN+rVV10 in our DFT code relaxed it, after a search with a learned potential. In that functional the step's energy is -0.92 eV, where a negative one is downhill. That doesn't show that the step occurs, and the product may have lower forms.", "series": ["Core levels after a step on several surfaces: AlCl₃ monomer binds at X–H and loses Cl as HCl, changing the surface", "Core levels after a step on β-Si₃N₄(0001) with 6.0 NH₂ and 6.0 NH per nm²: MCl₃ binds at N–H and loses Cl as HCl, changing the central atom M", "Core levels after a step on β-Si₃N₄(0001) with 6.0 NH₂ and 6.0 NH per nm²: AlL₃ binds at N–H and loses L as HL, changing the ligand L", "Core levels after a step on β-Si₃N₄(0001) with 6.0 NH₂ and 6.0 NH per nm²: a precursor of Al binds at N–H and loses Cl as HCl, changing the rest of the precursor", "Core levels after a step on β-Si₃N₄(0001) with 6.0 NH₂ and 6.0 NH per nm²: AlCl₃ monomer loses one Cl after another, the first as it arrives from the gas, changing the number of ligands already lost"], "slab": "The slab was cut from the bulk crystal, with five atomic planes. Its lowest layers are held at the bulk's places, and their cut bonds are capped with H. Its top was annealed with the learned potential PET-MAD-S 1.6, and r²SCAN+rVV10 then chose among several forms. Here its cell has 45 Si, 69 N, 44 H, Al and 2 Cl in all, on 1.50 nm², which makes 0.67 of the added species per nm². The crystal's own narrow channels run straight through the slab, to its held back.", "definition": "A binding energy is the energy that takes one electron out of that atom's core shell, with the other electrons relaxed and the nuclei held, as in the main line of an X-ray photoelectron spectrum (XPS). It counts from the clean face's vacuum level, with the substrate's own lines held where they are on the clean face, as spectra are aligned in practice. A measured spectrum counts from the sample's Fermi level, and so lies several eV lower, so it's the distances between the lines here, the substrate's included, that compare with one. A shift is this line less the other, so that a positive one is a higher binding energy. Its initial-state part is the change in the depth of the shell's Kohn–Sham level without a hole, and its final-state part is the rest, which is negative where the hole is better screened. Satellites, multiplets and vibrations are left out.", "method": "Plane-wave PAW DFT in VASP 6.6.1, in r²SCAN, HSE06 and PBEsol, all on that one structure, with a cutoff of 450 eV, real-space projectors, Gaussian smearing of 0.05 eV, the Γ point, and the Coulomb kernel cut off across the vacuum. The PAW files are Si_GW, N_GW, H, Al_GW and Cl_GW. Each energy is the difference of two self-consistent total energies, with and without the hole (ΔSCF). The hole is spherical and has no spin, and the rest of the core is frozen. The runs have no spin. The electron leaves the slab. Our own classical correction turns the thin slab, with a hole in every cell, into a thick solid with one hole. It treats the hole as a charge in a layered dielectric (after Komsa and Pasquarello, Phys. Rev. Lett. 110, 095505, 2013), whose permittivity is the slab's own answer to a field in r²SCAN. With a hole the bands' fillings are held, with few or no empty bands, so VASP's warnings of too few bands and of their order are expected. The energy is minimised until a step gains under 3 meV, or for at most 16 steps (twice, if those still gain over 30), in PBEsol from the ground state's orbitals, and then in each other functional from the last one's. That aims at the state which grows out of the ground state, though where the hole pulls an empty level down, electrons can drift into it. Charges are Bader's, from critic2, and count the hole's own. They're only a rough guide to a shift, since a hole makes its atom's basin swell, and the border between two atoms of one element moves easily. So a species' gain of Bader electrons overstates what the hole draws from the slab, most of all where its atom is bonded to the surface. A bond here is a distance within about 0.4 Å of the sum of two covalent radii. For H that is 0.3 Å, so a line's fragment may be named without an H that bridges to the surface.", "scale": "The calculation gives only differences, so each functional is made to match one measured line of each element, which no shift depends on: Al 2p3/2 at 72.7 eV from the Fermi level in aluminium (as given by Preobrajenski et al., 2021), with HSE06 made to match r²SCAN on AlCl3 gas instead; Cl 2p3/2 at 207.39 eV in HCl gas (as given by Beach, 1985); N 1s at 405.52 eV in NH3 gas (as given by Jana and Herbert, 2023); Si 2p3/2 at 107.1 eV in SiH4 gas (our estimate from the 107.3 eV that Ozaki et al., 2016 give for Si 2p, which we take for the doublet's centre). ", "known_errors": "Our lab check was on OH, water and small molecules on oxides, half of them on TiO₂. r²SCAN missed 14 measured shifts between two lines of one element in one sample by 0.30 eV on average, or 11% of their mean size (HSE06 by 0.31 eV and PBEsol by 0.29 eV), and by 1.1 at most, and had the right sign in 14 of the 14 of 0.2 eV or more. It missed 4 distances between lines of unlike elements by 0.34 eV on average, or 0.16% (HSE06 by 0.26 eV and PBEsol by 0.53 eV), and by 0.5 at most. That met our own marks. It had no case like this one, with such a species on this sort of substrate, so these values' errors may be larger. The scale of Al is set in a metallic crystal, and carries over to other materials less well. On such scales r²SCAN's binding energies of gases were off from measurements by -0.1 to +0.1 eV for Sn, -1.2 to -0.3 eV for Ti, -1.1 to -0.3 eV for Cr, +0.3 to +0.4 eV for Fe and +0.2 to +0.9 eV for Co (at most 0.3%), and no other element was tested. A distance between such a line and another element's has that error too, and shifts between like compounds should be surer. On the molecules by which we chose the PAW files, r²SCAN's shifts differed on average from those of all-electron PySCF, whose whole core relaxes, by 0.15 eV for Al (6%; 6 molecules; 0.09 eV in the final-state part alone), 0.09 eV for Cl (3%; 7 molecules; 0.03 eV in the final-state part alone), 0.04 eV for N (1%; 8 molecules; 0.02 eV in the final-state part alone) and 0.18 eV for Si (7%; 6 molecules; 0.11 eV in the final-state part alone). In tests on a few insulators and semiconductors, a line moved by 0.03 eV on average and 0.16 at most with the holes twice as far apart, at the same coverage (21 holes, in PBEsol); by 0.03 eV on average and 0.10 at most with a thicker slab (9 holes, in PBEsol); by 0.01 eV on average and 0.08 at most with a finer k-mesh (15 holes, in PBEsol); by 0.03 eV on average and 0.13 at most with a cutoff of 600 eV and exact projectors (9 holes, in r²SCAN). Between our thin slabs of one compound, the distance of the substrate's own lines from each other varies by up to about 0.4 eV (0.7 in SrTiO₃). No shift of a surface species from a free molecule was checked against measurements, and such a one also has the error of the face's vacuum level. The lines are for this coverage, and include the field of the species in the other cells. In three PBEsol tests outside metals, a quarter of the coverage moved a line by 0.14 to 0.37 eV, or 14 to 27% of the species' change to the vacuum level. A line also depends on its structure: bonds 0.02 Å shorter moved one molecule's Hf 4f by 0.22 eV.", "substrate": {"about": "Its own lines are of a hole on one atom near the clean slab's middle, which is only 4 Å under its outermost atoms, moved by their initial-state shifts to the mean of that element's atoms there.", "binding_energy_eV": {"Si 2p3/2": {"r²SCAN": 104.67, "HSE06": 104.68, "PBEsol": 104.55}, "N 1s": {"r²SCAN": 400.42, "HSE06": 400.44, "PBEsol": 400.55}}, "standard_deviation_of_those_atoms'_levels_in_r²SCAN_eV": {"Si": 0.05, "N": 0.1}, "electronic_permittivity_in_the_slab's_middle_in_r²SCAN": 4.1, "change_of_the_vacuum_level_from_the_clean_face's_in_r²SCAN_eV": 0.9}, "lines": [{"line": "Al 2p3/2", "atom": "Al1", "which_is": "Al in AlCl2, bonded to 2 Cl, and to 3 N of the surface", "atoms_like_it_with_itself": 1, "bond_lengths_ang": {"Cl": [2.2, 2.2], "surface N": [1.85, 2.15, 2.18]}, "height_over_the_clean_face's_outermost_heavy_atom_ang": 0.2, "binding_energy_eV": {"r²SCAN": 78.4, "HSE06": 78.35, "PBEsol": 78.15}, "shifts": [{"from": "free AlCl3's Al bonded to 3 Cl", "eV": {"r²SCAN": -4.24, "HSE06": -4.29, "PBEsol": -4.26}, "initial-state_part_in_r²SCAN_eV": -2.78, "final-state_part_in_r²SCAN_eV": -1.46}], "in_r²SCAN": {"bader_charge_without_and_with_the_hole_e": [2.42, 2.6], "species'_gain_of_bader_electrons_with_the_hole": 0.5, "correction_for_the_hole's_images_already_included_eV": 2.12}}, {"line": "Cl 2p3/2", "atom": "Cl2", "which_is": "Cl in AlCl2, bonded to Al", "atoms_like_it_with_itself": 2, "bond_lengths_ang": {"Al": [2.2]}, "hydrogen_bonds": ["accepted from N, 2.39 Å from the H"], "height_over_the_clean_face's_outermost_heavy_atom_ang": 2.0, "binding_energy_eV": {"r²SCAN": 202.68, "HSE06": 202.65, "PBEsol": 202.72}, "shifts": [{"from": "free AlCl3's Cl bonded to Al", "eV": {"r²SCAN": -3.75, "HSE06": -3.78, "PBEsol": -3.72}, "initial-state_part_in_r²SCAN_eV": -2.53, "final-state_part_in_r²SCAN_eV": -1.22}], "in_r²SCAN": {"bader_charge_without_and_with_the_hole_e": [-0.83, 0.0], "species'_gain_of_bader_electrons_with_the_hole": 0.16, "range_of_the_like_atoms'_initial-state_shifts_from_this_one_eV": [0.0, 0.26], "correction_for_the_hole's_images_already_included_eV": 2.31}}, {"line": "N 1s", "atom": "N3", "which_is": "surface N bonded to 2 H and Si, and to Al of the species", "atoms_like_it_with_itself": 2, "bond_lengths_ang": {"H": [1.02, 1.02], "Si": [1.79], "species Al": [2.18]}, "hydrogen_bonds": ["donated to N, 2.21 Å from the H"], "height_over_the_clean_face's_outermost_heavy_atom_ang": 0.0, "binding_energy_eV": {"r²SCAN": 402.91, "HSE06": 402.92, "PBEsol": 402.88}, "shifts": [{"from": "the substrate's own line", "eV": {"r²SCAN": 2.49, "HSE06": 2.49, "PBEsol": 2.33}, "initial-state_part_in_r²SCAN_eV": 1.71, "final-state_part_in_r²SCAN_eV": 0.78}], "in_r²SCAN": {"bader_charge_without_and_with_the_hole_e": [-1.68, -1.48], "range_of_the_like_atoms'_initial-state_shifts_from_this_one_eV": [0.0, 0.19], "correction_for_the_hole's_images_already_included_eV": 2.07}}, {"line": "N 1s", "atom": "N4", "which_is": "surface N bonded to 2 Si, and to Al of the species", "atoms_like_it_with_itself": 1, "bond_lengths_ang": {"Si": [1.7, 1.71], "species Al": [1.85]}, "height_over_the_clean_face's_outermost_heavy_atom_ang": -1.5, "binding_energy_eV": {"r²SCAN": 400.05, "HSE06": 400.09, "PBEsol": 400.21}, "shifts": [{"from": "the substrate's own line", "eV": {"r²SCAN": -0.37, "HSE06": -0.35, "PBEsol": -0.34}, "initial-state_part_in_r²SCAN_eV": -0.45, "final-state_part_in_r²SCAN_eV": 0.08}], "in_r²SCAN": {"bader_charge_without_and_with_the_hole_e": [-2.32, -1.72], "correction_for_the_hole's_images_already_included_eV": 1.96}}], "agreement_of_the_functionals": {"shifts_whose_sign_they_agree_on": 4, "shifts_whose_sign_they_disagree_on": 0, "their_mean_span": "0.08 eV, or 3% of the shifts' mean size"}, "clean_face's_top_atoms'_binding_energies_in_r²SCAN_eV": ["N bonded to 2 H and Si, 0.0 Å deep: 402.16", "N bonded to H and 2 Si, 1.5 Å deep: 400.95", "N bonded to 3 Si, 1.2 Å deep: 400.59", "N bonded to 3 Si, 2.9 Å deep: 400.64"], "structure": {"about": "In Å, with z along the outward normal. The atoms with lines are numbered, and the rest of the species and the slab's nearest atoms follow.", "cell_ang": [[13.158, 0.0, 0.0], [-6.579, 11.395, 0.0], [0.0, 0.0, 21.0]], "atoms": ["Al1 0.00 0.00 0.00", "Cl2 -0.01 1.21 1.84", "N3 -2.17 -0.14 -0.17", "N4 0.08 0.89 -1.61", "Cl 0.00 -1.96 1.00", "H -2.46 0.36 0.67", "H -2.47 -1.10 -0.07", "Si 0.56 0.03 -3.00", "Si -0.57 2.47 -1.60", "Si -2.88 0.66 -1.61", "N 2.14 -0.12 -0.13", "H -0.60 -4.15 0.56", "H -0.59 3.16 0.60", "H 1.43 -2.71 -0.80", "H 2.30 0.81 0.26", "H -1.56 -2.68 -0.94", "H 2.46 -0.77 0.59", "N -2.28 2.25 -1.44", "N -0.09 3.24 -3.07", "N -0.10 -1.59 -2.91", "N 2.29 -0.19 -3.03", "N 0.12 0.82 -4.49", "H 0.94 -4.55 0.13", "N -2.50 -0.21 -3.04", "N -2.31 -2.66 -1.63", "N -0.19 3.50 -0.27", "N -4.59 0.77 -1.62", "N -0.04 -4.77 -0.01", "H 0.79 3.68 -0.12"]}, "run_times": ["the ground state of a slab in VASP, in PBEsol and then r²SCAN and then HSE06, with its answer to a field (161 atoms): 2,158 s on 16 vCPUs (AMD EPYC).", "a core hole of a slab in VASP, in PBEsol and then r²SCAN and then HSE06, 4 runs (161 atoms): 709 to 1,932 s each on 16 vCPUs (AMD EPYC, Intel Xeon)."]}